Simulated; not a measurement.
{"property": "binding of a point defect to a dislocation", "host": "Si", "host_structure": "diamond-cubic", "dislocation": "Frank partial of vacancy type", "burgers_vector": "1/3⟨111⟩, 3.14 Å long", "line": "⟨110⟩", "fault_plane": "{111}", "form": "5/7 ring, with every atom fourfold (rings as seen along the line), which in r²SCAN lies 0.07 eV/Å above the lowest form found", "defect": "interstitial Cr", "series": ["Interstitials at the Frank partial of vacancy type in Si, by defect", "Interstitial Cr at the dislocations of Si, by dislocation", "Interstitial Cr at the Frank partial of vacancy type in diamond-cubic elements, by host"], "definition": "The defect's energy in the perfect crystal less that at its best place found at the core, each over the same cell without it, so that a positive value means attraction. The defect is defined by the atoms added and removed, and may take any shape. The main value has the Fermi level at the middle of each method's own gap, and on each side the charge that HSE06 makes stable there, among those found. The cores' own bands keep their filling.", "cell": "A periodic cell of 616 atoms, 15.4 Å long along the line, has two straight dislocations of opposite sign, joined by a ribbon of intrinsic stacking fault. Each lies 16 Å from the nearest other, and the cell was strained to cancel its mean stress, except along the line. One dislocation takes the defect.", "method": "Plane-wave PAW DFT in our DFT code, at 0 K, with no vibrations or spin–orbit coupling. Every run has a cutoff of 330 eV (the middle of its fade, and below the program's default for many elements) and Gaussian smearing of 0.01 eV. r²SCAN relaxed the structures, at its own lattice. The values in HSE06 and a dielectric-dependent r²SCAN hybrid (8.5% exact exchange, which is 1/ε∞ in r²SCAN) are single points on those. Each supercell's energy follows our DFT code's search for lower electronic states, magnetic ones included. The reference is a perfect supercell of 576 atoms with the same length along the line. Forces are under 0.02 eV/Å, at the k-point (¼, ¼, ¼). Charged cells have Kumagai and Oba's correction, with r²SCAN's static permittivity (a mean of 11.7), and the two cells are aligned by the potential at the atoms farthest from the cores. A charge counts only where our own test finds its carriers bound to the defect, and not spread through the cell or along a core. A carrier that only a hybrid's own relaxation would trap is missed.", "search": "At the core the learned potential PET-OMat made 96 relaxations, from unlike hollows and other places and from random leaps. At each charge of the main search another learned potential relaxed 76 starts. In 88 more in all, the interstitial had changed places with a near atom. DFT relaxed 14 structures: the lowest of those, and at other charges its own lowest. The perfect crystal was searched likewise, with 3 in DFT.", "known_errors": "This kind of calculation missed its small check against measurements. In Si, r²SCAN binds neutral O 44% and neutral B 90% more strongly than measured, and neutral Au 53% more weakly, though measurements average over sites. A weaker check of sites, mostly against images of nitride alloys, passed with 9 of 10: in eight cases in GaN, AlN and diamond (four from one experiment) r²SCAN puts the solute on the observed side of the core, as its size alone would, and in GaN it picks the dislocation that gathers more Al, but not the one that gathers more Mg. Binding energies in other hosts, and the charge levels, are unchecked. In 15 repeats, a cell with 1.8 times the atoms changed r²SCAN's binding by 0.025 eV (3%) on average, and by up to 0.08 eV (20%) for a charged dopant in GaAs. In 5, a longer line changed it by 0.016 eV (1%) on average. In 29 random cases, two searches from different seeds, one twice as wide and neither with exchanges of atoms, gave main values within 0.05 eV in 25. For a vacancy and an interstitial in SiC they differed by 0.6 and 0.7 eV (19 and 66%). In 6 cases the energy at some charge differed by over 0.1 eV, so the other charges and the levels are less sure. On 67 bindings in 14 semiconductors, r²SCAN in VASP differed by 0.024 eV (2%) on average, and at most by 0.18 eV (43%), for Cu in InP. That leaves out five in which VASP ended in another spin state, and those in which it gave no value. In 58 tests of r²SCAN, PBEsol and RPBE on small cells, these settings gave forces within 0.5% of those at 600 eV with the default cores.", "charge": {"at_the_core": 1, "in_the_perfect_crystal": 1}, "binding_energy_eV": {"r²SCAN": 0.52, "HSE06": 0.49, "dielectric-dependent r²SCAN hybrid": 0.51}, "agreement": "All find attraction. They span 0.03 eV, or 6% of their mean size.", "by_charge": {"+2": {"r²SCAN at the core": "leaves holes in a band", "r²SCAN in the perfect crystal": "not calculated"}, "+1": {"r²SCAN at the core": "9 Si at 2.50–3.02 Å, 5.0 μB", "r²SCAN in the perfect crystal": "10 Si at 2.47–2.75 Å, 5.0 μB", "binding_eV": {"r²SCAN": 0.52, "HSE06": 0.49}}, "0": {"r²SCAN at the core": "8 Si at 2.44–2.73 Å, 4.0 μB", "r²SCAN in the perfect crystal": "10 Si at 2.46–2.76 Å, 4.0 μB", "binding_eV": {"r²SCAN": 0.9}}, "−1": {"r²SCAN at the core": "not calculated", "r²SCAN in the perfect crystal": "leaves electrons in a band"}}, "charge_levels": {"about": "Transitions between the charges that count, in eV above the perfect crystal's valence edge, so with no shallow, hydrogen-like ones. HSE06 has only the charges that r²SCAN makes stable in or near its gap, at the core or in the crystal. The core's are given only within the window in which the clean core stays neutral, as judged by the clean array's bands and by opening a bond to trap two carriers.", "r²SCAN": {"crystal's_gap": 0.77, "in_the_perfect_crystal": {"+1/0": 0.71}, "window": [0.15, 0.54], "at_the_core": {"+1/0": 0.33}, "binding_eV_with_the_Fermi_level_at_the_window's_ends": [0.52, 0.73]}, "HSE06": {"crystal's_gap": 1.15, "in_the_perfect_crystal": "none found", "window": [0.17, 0.92], "at_the_core": {"+1/0": 0.65}, "binding_eV_with_the_Fermi_level_at_the_window's_ends": [0.49, 0.76]}}, "by_place": {"about": "r²SCAN's binding at each unlike place that it relaxed, with the charge +1 there and in the perfect crystal.", "columns": ["x from the core's middle (Å)", "y", "the clean site's volume (% over the crystal's)", "nearest atoms", "binding (eV)"], "rows": [[1.5, 1.4, 5.0, "9 Si at 2.50–3.02 Å", 0.52], [-0.4, -2.2, 1.3, "9 Si at 2.52–2.95 Å", 0.46], [0.3, 2.4, 0.3, "9 Si at 2.47–2.96 Å", 0.42], [1.1, -2.1, 4.4, "6 Si at 2.34–2.70 Å, with 3 μB, for 5 in the crystal", 0.41], [0.4, -0.2, 1.0, "7 Si at 2.26–2.72 Å, with 3 μB, for 5 in the crystal", 0.19]]}, "structures_in_r²SCAN": {"about": "Of the main states. Atoms are given in Å from the guest, with z along the line, and at the core y normal to {111}. The crystal's nearest neighbours are 2.36 Å apart. An interstitial's clean site is the six nearest atoms of the clean cell. A Löwdin charge depends on its basis, and suits only a comparison of the two places.", "clean_core": {"period_ang": 3.85, "in_7.70_ang_of_line": {"rings_of_3_4_5_or_7_atoms": {"5": 4, "7": 6}, "atoms_without_their_four_usual_neighbours": {}}, "shortest_and_longest_bonds_ang": {"Si–Si": [2.26, 2.56]}, "least_and_greatest_bond_angle_deg": [85, 134]}, "at_the_core": {"ang_from_the_core's_middle": 2.1, "side": "away from the extra half-plane (stretched)", "clean_site's_Voronoi_volume_percent_over_the_crystal's": 5.0, "electron's_potential_energy_at_the_clean_site_over_the_far_atoms'_eV": -0.23, "nearest_atoms": "9 Si at 2.50–3.02 Å", "host_atoms_that_moved_over_0.3_bonds": 0, "Lowdin_charge_e": 0.73, "moment_added_to_the_cell_muB": 5.0, "guest's_Hirshfeld_moment_muB": 3.54, "charge_correction_eV": 0.06, "atoms": ["Cr 0.00 0.00 0.00", "Si 0.12 2.50 0.15", "Si 0.22 -2.49 -0.31", "Si -2.42 -0.28 0.71", "Si 1.15 1.35 -1.86", "Si 1.28 -1.41 1.73", "Si 1.13 1.32 2.02", "Si -1.83 -1.54 -1.21", "Si 1.23 -1.33 -2.13", "Si -2.19 2.05 0.37", "Si -1.83 -1.54 2.69", "Si -2.41 -0.27 -3.18"]}, "in_the_perfect_crystal": {"nearest_atoms": "10 Si at 2.47–2.75 Å", "host_atoms_that_moved_over_0.3_bonds": 0, "Lowdin_charge_e": 0.72, "moment_added_to_the_cell_muB": 5.0, "guest's_Hirshfeld_moment_muB": 3.52, "charge_correction_eV": 0.07, "atoms": ["Cr 0.00 0.00 0.00", "Si 1.16 -0.83 -2.02", "Si 1.17 -0.82 2.02", "Si 0.00 2.47 0.00", "Si -2.33 -0.82 0.00", "Si 1.12 1.58 -1.94", "Si -2.24 1.59 0.00", "Si 1.12 1.58 1.94", "Si -1.12 -1.59 1.94", "Si -1.12 -1.59 -1.94", "Si 2.24 -1.59 0.00"]}}, "run_times": ["r²SCAN relaxation of the host alone in the dipole's cell, with a search for lower electronic states, in our DFT code (616 atoms): 462 s on 32 vCPUs (AMD EPYC).", "a search of a defect's sites and shapes, with the learned potential PET-OMat, 2 runs (576 to 616 atoms): 205 to 217 s each on 16 vCPUs (AMD EPYC, Intel Xeon).", "r²SCAN relaxation of the defect in the dipole's cell, with a search for lower electronic states, in our DFT code, 14 runs (617 atoms): 51 to 94 s each on one H100.", "relaxations with a learned potential, and not DFT, 13 runs (577 to 617 atoms): 4 to 30 s each on one shared H100.", "HSE06 single point of the defect in the dipole's cell, with a search for lower electronic states, in our DFT code, 2 runs (617 atoms): 75 to 153 s each on one H100.", "HSE06 single point of the host alone in the dipole's cell, with a search for lower electronic states, in our DFT code (616 atoms): 51 s on one H200.", "r²SCAN relaxation of carriers that the clean core traps, in the dipole's cell, with a search for lower electronic states, in our DFT code, 2 runs (616 atoms): 401 to 707 s each on 32 vCPUs (AMD EPYC).", "dielectric-dependent r²SCAN hybrid single point of the defect in the dipole's cell, with a search for lower electronic states, in our DFT code (617 atoms): 163 s on one H100.", "dielectric-dependent r²SCAN hybrid single point of the host alone in the dipole's cell, with a search for lower electronic states, in our DFT code (616 atoms): 67 s on one H200.", "r²SCAN relaxation of the host alone in the perfect supercell, with a search for lower electronic states, in our DFT code (576 atoms): 321 s on 32 vCPUs (AMD EPYC).", "r²SCAN relaxation of the defect in the perfect supercell, with a search for lower electronic states, in our DFT code, 3 runs (577 atoms): 60 to 78 s each on one H100.", "HSE06 single point of the defect in the perfect supercell, with a search for lower electronic states, in our DFT code, 2 runs (577 atoms): 125 to 135 s each on one H100.", "HSE06 single point of the host alone in the perfect supercell, with a search for lower electronic states, in our DFT code (576 atoms): 47 s on one H100.", "dielectric-dependent r²SCAN hybrid single point of the defect in the perfect supercell, with a search for lower electronic states, in our DFT code (577 atoms): 127 s on one H100.", "dielectric-dependent r²SCAN hybrid single point of the host alone in the perfect supercell, with a search for lower electronic states, in our DFT code (576 atoms): 56 s on one H200."]}